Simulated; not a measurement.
{"formula": "Na2MoO4", "space_group": "Fd-3m", "property": "lattice thermal conductivity", "of": {"temperature_K": 600}, "method": {"name": "the phonons' Boltzmann equation with three-phonon, four-phonon and isotope scattering, and wave-like tunnelling between branches, on forces from r²SCAN", "program": "The DFT code, phono3py 4.13 and FourPhonon 1.3, with our own scripts for the force constants", "known_error": "In our test of r²SCAN near 300 K on 7 crystals with such strongly damped phonons, it was typically a factor of 1.4 from the measured value, and mostly too low."}, "notes": ["The conductivity is a mean over directions, for the perfect lattice as it is at 0 K, whether or not that survives to this temperature.", "The force constants were fitted to the forces in 44 randomly displaced supercells, with Born charges found by perturbation theory with r²SCAN.", "The strongest bonds set the cubic forces' share, which says little of a loosely held atom.", "The carriers' medians are weighted by the heat that each mode carries, and that of the free path needn't be the product of the other two. These medians follow whichever modes still carry the heat, so more scattering can raise them.", "Branches are counted from the lowest at each wavevector.", "The phonons' mesh has 729 wavevectors, and a listed mode's share of the heat is that of all its equivalent wavevectors together. The modes nearest Γ also stand for the longer waves that the mesh misses, so their shares, and those of the lowest frequencies, depend on the mesh. The four-phonon rates are sampled at random, so the lifetime and share of a mode that is scattered mostly that way can be far off.", "Tunnelling between branches is in the conductivity, and is left out of the shares of the heat and of the medians.", "The grains' walls are taken to scatter every phonon.", "Wavevectors q are in the reciprocal axes of the conventional cell.", "The remaining notes are on the crystal's structure and ground state.", "In a wide-gap oxide of Ti, V, Nb, Ta, Mo or W, the gap in r²SCAN is typically 0 to 15% below the measured edge of absorption, by our tests."], "caution": "Some of these results are doubtful; see the notes after them.", "values": {"conductivity_W_per_m_K": 1.6, "isotopically_pure_conductivity_W_per_m_K": 1.6, "conductivity_in_100_nm_grains_W_per_m_K": 1.5, "frequency_below_which_heat_is_carried_in_100_nm_grains_cm-1": {"50%": 75, "90%": 825}, "percent_of_heat_by_the_lowest_three_branches_in_100_nm_grains": 62, "lattice_thermal_diffusivity_mm2_per_s": 0.55, "isochoric_heat_capacity_MJ_per_m3_K": 2.87, "heat_carriers": {"median_free_path_nm": 4.2, "median_speed_km_per_s": 2.6, "median_lifetime_ps": 1.5, "percent_of_heat_capacity_that_carries_half_the_heat": 1.6}, "frequency_below_which_heat_is_carried_cm-1": {"50%": 70, "90%": 816}, "percent_of_heat_by_frequency_cm-1": {"0 to 100": 63, "100 to 200": 19, "200 to 300": 3, "300 to 400": 4, "400 to 500": 0, "500 to 600": 0, "600 to 700": 0, "700 to 800": 0, "800 to 900": 10, "over 900": 1}, "percent_of_heat_by_branch": {"1": 24, "2": 19, "3": 23, "4": 1, "5": 2, "6": 2, "7 to 42": 30}, "modes_that_carry_the_most_heat": [{"branch": 3, "at": "q = (1/9, 1/9, 1/9)", "equivalent_wavevectors": 8, "frequency_cm-1": 37, "speed_km_per_s": 5.1, "lifetime_ps": 8.4, "percent_of_heat": 8.5}, {"branch": 2, "at": "q = (1/9, 1/9, 1/9)", "equivalent_wavevectors": 8, "frequency_cm-1": 22, "speed_km_per_s": 3.1, "lifetime_ps": 8.2, "percent_of_heat": 3.1}, {"branch": 1, "at": "q = (1/9, 1/9, 1/9)", "equivalent_wavevectors": 8, "frequency_cm-1": 22, "speed_km_per_s": 3.1, "lifetime_ps": 8.2, "percent_of_heat": 3.1}, {"branch": 3, "at": "q = (2/9, 2/9, 0)", "equivalent_wavevectors": 12, "frequency_cm-1": 59, "speed_km_per_s": 4.7, "lifetime_ps": 2.7, "percent_of_heat": 2.6}, {"branch": 3, "at": "q = (1/3, 1/9, 1/9)", "equivalent_wavevectors": 24, "frequency_cm-1": 70, "speed_km_per_s": 4.6, "lifetime_ps": 1.4, "percent_of_heat": 2.5}, {"branch": 1, "at": "q = (2/9, 2/9, 0)", "equivalent_wavevectors": 12, "frequency_cm-1": 33, "speed_km_per_s": 2.9, "lifetime_ps": 6.5, "percent_of_heat": 2.5}, {"branch": 1, "at": "q = (4/9, 2/9, 0)", "equivalent_wavevectors": 24, "frequency_cm-1": 52, "speed_km_per_s": 2.8, "lifetime_ps": 4.1, "percent_of_heat": 2.3}, {"branch": 1, "at": "q = (1/3, 1/9, 1/9)", "equivalent_wavevectors": 24, "frequency_cm-1": 39, "speed_km_per_s": 2.7, "lifetime_ps": 3.8, "percent_of_heat": 2.3}], "heat_capacity_weighted_anharmonic_linewidth_percent_of_frequency": 6.7, "cubic_forces_at_classical_thermal_displacements_percent_of_harmonic": 22, "four_phonon_percent_of_heat_carrying_phonons_scattering": 23, "tunnelling_percent_of_conductivity": 28}, "structure": {"origin_choice": 2, "cell": {"a": 9.067}, "sites": [["Na", "16c", 0, 0, 0], ["Mo", "8b", 0.375, 0.375, 0.375], ["O", "32e", 0.2621, 0.2621, 0.2621]], "relaxed_in": "r²SCAN", "starting_structure": "a measured one from the Crystallography Open Database"}, "ground_state": {"method": "r²SCAN", "program": "dft", "energy_above_hull_meV_per_atom": 0, "magnetic_order": "none"}, "notes_on_the_results": {"notes": ["The conductivity would be 89% higher without four-phonon scattering, and unchanged in the relaxation-time approximation. The rise without four-phonon scattering is more than those collisions' share suggests, partly since it rests on modes with little other scattering, which are sampled coarsely.", "Our own correction for the longest sound waves, which phono3py's mesh samples poorly, gives 8% of the conductivity.", "Tunnelling isn't calculated again for the mean values without four-phonon scattering, with one isotope of each element and in grains, but is held at 0.45 W/(m K).", "By the fitted force constants, the lowest optical mode at Γ is 120 cm⁻¹, with 69% of its kinetic energy on Mo and 31% on O; and the lowest mode of the waves that double the cell, at L, is 77 cm⁻¹, moving the atoms mostly across the wavevector, with 58% of its kinetic energy on Mo, 32% on O and 11% on Na.", "At 600 K its phonons are strongly damped. Heat then also shifts their frequencies, which is left out, and can change the value by a third or more.", "A separate calculation of its harmonic spectrum, by frozen waves, found no imaginary mode at its own wavevectors."]}, "run_times": {"this_property": ["Drawing of randomly displaced supercells: 1 s on 4 vCPUs (AMD EPYC).", "r²SCAN single point, 16 runs: from 11 s (42 atoms, 4 k-points) to 19 s (56 atoms, 4 k-points) on 4 vCPUs (AMD EPYC), summing to 4.3 min.", "r²SCAN single point, 32 runs: from 8 s (70 atoms, 4 k-points) to 27 s (70 atoms, 12 k-points) on 16 vCPUs, summing to 6.7 min.", "r²SCAN DFPT permittivity and Born charges with their ground state (14 atoms, 4×4×4 k-mesh, further k-points of its own for the field's response): 18 s on 4 vCPUs (AMD EPYC).", "phono3py and FourPhonon, phonon Boltzmann transport with three-phonon scattering and randomly sampled four-phonon processes, after a fit of force constants to given forces (14 atoms, 729 three-phonon q-points): 1.7 min on 16 vCPUs (AMD EPYC).", "Together these used 2.5 vCPU-hours."]}}